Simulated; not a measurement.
{"formula": "YMg2Pt4Al", "space_group": "R-3m", "property": "relaxed structure and formation energy", "method": {"name": "r²SCAN", "program": "our DFT code", "known_error": "On alloys and other crystals with few anions or none in our tests, it missed measured formation enthalpies by 0.05 eV per atom and volumes by 1.5% on average. Its competing phases and elements may have used any of our builds. Put on one zero, their energies agreed within 0.13 meV per atom in nine of ten, but about one magnetic run in fifty ended in another state."}, "notes": ["A learned potential took the relaxation's first steps, and DFT finished it. No distortion of lower symmetry was looked for, except any that an order of spins or orbitals brings, so the crystal may be unstable against one.", "The values with spin–orbit coupling rest on a further run, with no atom moved. All the others leave it out. In our tests on six compounds, our DFT code and VASP differed by 0.01 eV per atom on average in the coupling's effect on the formation energy.", "The hull is built from a list of measured and predicted phases of these elements, in the same method. Most of those were relaxed by a learned potential and then loosely by DFT, which in a few left the potential's cell as it was.", "In our tests the cohesive energies of 22 transition metals missed by 0.4 eV per atom on average, and a compound carries its elements' errors in proportion.", "The states at the Fermi level are averaged over about 0.1 eV.", "A label such as Pt1 counts that element's sites, in the structure's order.", "The formation energy is relative to hcp Y (ferromagnetic in r²SCAN, unlike the real metal; the moments lower that metal by about 40 meV per Y atom), hcp Mg, fcc Pt and fcc Al.", "Our list of phases has no other structure of this formula, so none was compared."], "structure": {"cell": {"a": 4.462, "c": 23.65}, "sites": [["Y", "3a", 0, 0, 0], ["Mg", "6c", 0, 0, 0.2457], ["Pt", "6c", 0, 0, 0.1316], ["Pt", "6c", 0, 0, 0.3952], ["Al", "3b", 0, 0, 0.5]], "relaxed_in": "r²SCAN", "before_relaxation": {"source": "a calculated one from the Alexandria database", "space_group": "R-3m", "cell": {"a": 4.507, "c": 23.652}, "sites": [["Y", "3a", 0, 0, 0], ["Mg", "6c", 0, 0, 0.2465], ["Pt", "6c", 0, 0, 0.1312], ["Pt", "6c", 0, 0, 0.3942], ["Al", "3b", 0, 0, 0.5]]}}, "values": {"formation_energy_eV_per_atom": -1.017, "energy_above_hull_meV_per_atom": 79, "cohesive_energy_eV_per_atom": 5.25, "band_gap_eV": 0.0, "states_at_fermi_level_per_eV_per_atom": 0.36, "unenhanced_sommerfeld_coefficient_mJ_per_K2_per_mol_of_atoms": 0.86, "density_g_per_cm3": 11.54, "volume_Å3_per_atom": 16.99, "magnetic_order": "none", "formation_energy_with_spin_orbit_eV_per_atom": -0.979, "band_gap_with_spin_orbit_eV": 0.0, "states_at_fermi_level_with_spin_orbit_per_eV_per_atom": 0.37, "dimensions_of_bonding": 3, "is_polar": false, "nearest_neighbours_Å": {"Pt–Al": 2.48, "Mg–Pt": 2.65, "Y–Pt": 2.96}, "neighbours": {"Y": "8 Pt (6 at 2.96 and 2 at 3.11 Å) and 6 Mg at 3.31 Å", "Mg": "7 Pt (3 at 2.65, 1 at 2.70 and 3 at 2.78 Å), 3 Al at 3.18 Å and 3 Y at 3.31 Å", "Pt1": "4 Mg (1 at 2.70 and 3 at 2.78 Å), 3 Al at 2.71 Å, 6 Pt at 3.06 Å and 1 Y at 3.11 Å", "Pt2": "1 Al at 2.48 Å, 3 Mg at 2.65 Å, 3 Y at 2.96 Å and 3 Pt at 3.06 Å", "Al": "8 Pt (2 at 2.48 and 6 at 2.71 Å) [cube]"}, "lowest_mixture_of_other_formulas": [{"formula": "MgPt", "space_group": "P4/mmm", "share_of_atoms": 0.5, "formation_energy_eV_per_atom": -0.912, "structure_is_by_analogy": true}, {"formula": "YPt3Al2", "space_group": "P6_3/mmc", "share_of_atoms": 0.375, "formation_energy_eV_per_atom": -1.257, "structure_is_from": "OQMD"}, {"formula": "YPt", "space_group": "Pnma", "share_of_atoms": 0.125, "formation_energy_eV_per_atom": -1.351, "structure_is_from": "the Materials Project"}], "energy_above_that_mixture_meV_per_atom": 79}, "notes_on_the_results": {"notes": ["No lower state came from starting with parallel spins."]}, "run_times": {"relaxation_and_ground_state": ["The learned potential PET-MAD, first guess at the structure, which DFT may not use (8 atoms): 13 s on 4 vCPUs (AMD EPYC).", "Our DFT code, r²SCAN single point, 5 runs (8 atoms): from 7 s (256 k-points, light settings) to 16 s (864 k-points) on 4 vCPUs (AMD EPYC), summing to 54 s.", "Our DFT code, r²SCAN relaxation (8 atoms, 338 k-points, 5 steps): 8 s on 16 vCPUs (AMD EPYC).", "Our DFT code, r²SCAN single point with band energies (8 atoms, 392 k-points, bands at 180 k-points): 9 s on 16 vCPUs (AMD EPYC).", "Our DFT code, r²SCAN single point with density of states (8 atoms, 196 k-points, 1,568-point k-mesh for the density of states): 10 s on 4 vCPUs (AMD EPYC).", "Our DFT code, r²SCAN+SOC single point with density of states (8 atoms, 196 k-points, 1,568-point k-mesh for the density of states): 16 s on 16 vCPUs (AMD EPYC).", "Together these used 14 vCPU-minutes."]}}